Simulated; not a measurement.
{"material": "amorphous Be₀.₉Si₀.₁O₁.₁ on Si", "family": "amorphous insulators on silicon, germanium and other cubic channels", "design": {"channel": "Si", "host": "Be", "guest": "Si", "share": 0.1, "nitrogen": 0}, "what": "one periodic stack of amorphous Be₀.₉Si₀.₁O₁.₁ and Si(001), with two interfaces", "formula": "Be68O100Si96", "method": "A stack is periodic, with two abrupt interfaces on Si(001), and has no native oxide, interlayer, hydrogen or fixed charge. The insulator has just enough extra anions to take the electrons of the faces' cut bonds. The insulator was melted and quenched between the faces by the learned potential PET-MAD, with every mass set to 25 u, under restraints that keep the channel whole, its back bonds free of anions, the anions apart and the film unpolarised. Then r²SCAN relaxed it for up to about eight steps at one k-point, with the channel's inner planes held, and lined up the two sides by the potentials at their atoms. The insulator's edges are medians over 6 cells of the glass alone, which PET-MAD quenched and r²SCAN relaxed. They are from PBE0 with 1/ε∞ of exact exchange, in one snapshot of PET-MAD's zero-point and 300 K vibrations. The channel's edges are HSE06's at r²SCAN's lattice, with the valence edge raised as spin–orbit coupling raises r²SCAN's. The code is our DFT code, but for the channel's lattice and spin–orbit shift and the glass's ε∞, which are VASP's.", "check_against_measurements": {"summary": "This method failed its check, against internal photoemission from one group on 12 channels and photoemission from seven groups on silicon. Between channels, a change in the insulator's conduction edge over the channel's valence edge was 0.68 eV off (root mean square), where 0.5 was allowed and predicting no change gives 0.70. A change of insulator was 0.69 eV off for electrons, against 0.64, and 0.87 for holes, against 0.92. Without silica, both were about twice as far off as predicting no change. Against internal photoemission, the conduction edges of insulators other than silica lay 0.5 eV too low on silicon, on average, and 0.5 eV too high on germanium. Barriers for holes were 0.7 eV too high on average, and Al₂O₃'s and HfO₂'s on silicon 0.9 to 2.3 eV too high. Nine of the alloy channels weren't compared, SiGe among them. The channel's gap, which the barrier for electrons subtracts, is unchecked, as are the density, the permittivity and the bonds.", "properties": {}}, "caveats": ["The potential feels no long-range field, and it sets where the ions near the interface end up, and so the interface's dipole. Melting eight pairs again in r²SCAN moved their mean barriers by up to 0.7 eV, and the standard errors leave that out.", "A stack has a gap if r²SCAN gives it over 0.3 eV at its one k-point. The others are averaged in, and the mean is unsound if they are the majority.", "By our own rule, a cell is partly crystallised if its cations' strongest Bragg peak is over half a perfect crystal's. Glassy ones have 0.15 to 0.4 of it, and some lie between.", "The hybrid's gaps of these glasses can miss those of real films by about 2 eV either way. Silica's is 9.9 eV against a measured 8.9 (Afanas'ev and Stesmans, 2000)."], "this_stack": {"electron_barrier_ev": 1.763, "hole_barrier_ev": 5.603, "r2scan_gap_at_one_k_point_ev": 1.132}, "mean_of_all_stacks": {"electron_barrier_ev": 2.328, "hole_barrier_ev": 5.038, "percent_with_a_gap": 100.0}, "partly_crystallised": false, "strongest_bragg_peak_of_the_cations": 0.127, "mean_atom_of_the_channel_faces": {"bonds_to_insulator_anions": 2.0, "bonds_to_insulator_cations": 0.062, "bonds_along_the_face": 0.0, "share_with_under_four_bonds": 0.0}, "largest_force_left_ev_angstrom": 0.084, "quench_ps": 15.0, "structure_from_learned_potential": {"lattice_angstrom": [[10.88, 0.0, 0.0], [0.0, 10.88, 0.0], [0.0, 0.0, 31.223]], "sites_fractional": [["Si", 0.013, 0.0273, 0.4356], ["Si", 0.2196, 0.2345, 0.4399], ["Si", 0.0148, 0.5141, 0.4419], ["Si", 0.2078, 0.7357, 0.4373], ["Si", 0.5167, 0.0253, 0.4442], ["Si", 0.7368, 0.2191, 0.4343], ["Si", 0.5223, 0.524, 0.4336], ["Si", 0.7338, 0.7325, 0.4379], ["Si", 0.1184, 0.3747, 0.3944], ["Si", 0.3713, 0.1267, 0.3977], ["Si", 0.1155, 0.8782, 0.3919], ["Si", 0.3679, 0.6321, 0.396], ["Si", 0.6268, 0.3717, 0.3935], ["Si", 0.8717, 0.1199, 0.3884], ["Si", 0.6177, 0.8762, 0.3969], ["Si", 0.8752, 0.6218, 0.3952], ["Si", 0.9976, 0.2518, 0.3484], ["Si", 0.2521, 0.9998, 0.3506], ["Si", 0.9951, 0.7486, 0.3491], ["Si", 0.2493, 0.4988, 0.3509], ["Si", 0.4957, 0.2491, 0.3506], ["Si", 0.7451, 0.9915, 0.3487], ["Si", 0.4965, 0.752, 0.3506], ["Si", 0.751, 0.4983, 0.3498], ["Si", 0.125, 0.125, 0.3049], ["Si", 0.375, 0.375, 0.3049], ["Si", 0.125, 0.625, 0.3049], ["Si", 0.375, 0.875, 0.3049], ["Si", 0.625, 0.125, 0.3049], ["Si", 0.875, 0.375, 0.3049], ["Si", 0.625, 0.625, 0.3049], ["Si", 0.875, 0.875, 0.3049], ["Si", 0.0, 0.0, 0.2613], ["Si", 0.25, 0.25, 0.2613], ["Si", 0.0, 0.5, 0.2613], ["Si", 0.25, 0.75, 0.2613], ["Si", 0.5, 0.0, 0.2613], ["Si", 0.75, 0.25, 0.2613], ["Si", 0.5, 0.5, 0.2613], ["Si", 0.75, 0.75, 0.2613], ["Si", 0.125, 0.375, 0.2178], ["Si", 0.375, 0.125, 0.2178], ["Si", 0.125, 0.875, 0.2178], ["Si", 0.375, 0.625, 0.2178], ["Si", 0.625, 0.375, 0.2178], ["Si", 0.875, 0.125, 0.2178], ["Si", 0.625, 0.875, 0.2178], ["Si", 0.875, 0.625, 0.2178], ["Si", 0.0, 0.25, 0.1742], ["Si", 0.25, 0.0, 0.1742], ["Si", 0.0, 0.75, 0.1742], ["Si", 0.25, 0.5, 0.1742], ["Si", 0.5, 0.25, 0.1742], ["Si", 0.75, 0.0, 0.1742], ["Si", 0.5, 0.75, 0.1742], ["Si", 0.75, 0.5, 0.1742], ["Si", 0.125, 0.125, 0.1307], ["Si", 0.375, 0.375, 0.1307], ["Si", 0.125, 0.625, 0.1307], ["Si", 0.375, 0.875, 0.1307], ["Si", 0.625, 0.125, 0.1307], ["Si", 0.875, 0.375, 0.1307], ["Si", 0.625, 0.625, 0.1307], ["Si", 0.875, 0.875, 0.1307], ["Si", 0.9967, 0.0061, 0.0863], ["Si", 0.2555, 0.2485, 0.0875], ["Si", 0.0007, 0.4979, 0.0878], ["Si", 0.2528, 0.7552, 0.0876], ["Si", 0.5012, 0.9967, 0.0864], ["Si", 0.7535, 0.2525, 0.0871], ["Si", 0.4963, 0.5035, 0.0864], ["Si", 0.7531, 0.7506, 0.0874], ["Si", 0.1404, 0.3857, 0.0462], ["Si", 0.379, 0.1242, 0.0429], ["Si", 0.1325, 0.887, 0.0454], ["Si", 0.3844, 0.6436, 0.0425], ["Si", 0.6237, 0.3747, 0.0452], ["Si", 0.8876, 0.1442, 0.0406], ["Si", 0.6345, 0.8779, 0.0429], ["Si", 0.879, 0.625, 0.0446], ["Si", 0.0481, 0.2546, 0.9975], ["Si", 0.2359, 0.0255, 0.9979], ["Si", 0.0303, 0.7366, 0.0072], ["Si", 0.2397, 0.5353, 0.0038], ["Si", 0.5229, 0.2302, 0.0011], ["Si", 0.7368, 0.0314, 0.0036], ["Si", 0.5362, 0.7379, 0.9959], ["Si", 0.7307, 0.5171, 0.0039], ["O", 0.0473, 0.1725, 0.8564], ["Be", 0.5041, 0.0489, 0.6157], ["O", 0.8763, 0.9864, 0.7694], ["O", 0.0098, 0.682, 0.805], ["Be", 0.0979, 0.1181, 0.6207], ["Be", 0.8854, 0.6016, 0.5992], ["O", 0.1601, 0.0084, 0.6414], ["Be", 0.9032, 0.181, 0.8416], ["Be", 0.076, 0.2153, 0.8114], ["Be", 0.3665, 0.3731, 0.5827], ["Be", 0.4417, 0.6613, 0.803], ["Be", 0.7673, 0.4471, 0.6404], ["Be", 0.6027, 0.3931, 0.7032], ["O", 0.6717, 0.666, 0.7023], ["O", 0.306, 0.4723, 0.9641], ["O", 0.6662, 0.9121, 0.7947], ["O", 0.7069, 0.5186, 0.8743], ["O", 0.2642, 0.3073, 0.4811], ["O", 0.2871, 0.4603, 0.8087], ["Be", 0.9288, 0.2266, 0.579], ["O", 0.4042, 0.9924, 0.6477], ["Be", 0.0463, 0.4443, 0.9157], ["Be", 0.2688, 0.922, 0.6285], ["O", 0.0358, 0.7259, 0.8867], ["O", 0.5024, 0.3396, 0.8137], ["Be", 0.203, 0.386, 0.7753], ["O", 0.5452, 0.7018, 0.7739], ["Be", 0.1603, 0.6632, 0.8974], ["O", 0.8499, 0.1797, 0.6229], ["O", 0.8742, 0.2067, 0.7136], ["Be", 0.6297, 0.518, 0.5014], ["Be", 0.7257, 0.2495, 0.8863], ["Be", 0.6601, 0.771, 0.7877], ["Be", 0.9671, 0.7193, 0.6758], ["O", 0.6009, 0.8286, 0.5572], ["O", 0.5098, 0.7896, 0.9492], ["Be", 0.487, 0.3019, 0.9116], ["Be", 0.6039, 0.6062, 0.8642], ["Be", 0.5833, 0.6156, 0.6644], ["Be", 0.7502, 0.2553, 0.7308], ["Be", 0.7055, 0.1958, 0.6175], ["Si", 0.8016, 0.9567, 0.8143], ["O", 0.8121, 0.3, 0.8504], ["Si", 0.8647, 0.8927, 0.5113], ["O", 0.1874, 0.2479, 0.7813], ["O", 0.8828, 0.6863, 0.6384], ["Be", 0.4351, 0.5539, 0.5221], ["Be", 0.1356, 0.0786, 0.6869], ["O", 0.8767, 0.4751, 0.8089], ["Be", 0.4351, 0.9757, 0.8376], ["Be", 0.757, 0.3943, 0.5626], ["Be", 0.9449, 0.7328, 0.9224], ["Be", 0.3686, 0.8141, 0.7639], ["Be", 0.5989, 0.3748, 0.778], ["Be", 0.1906, 0.141, 0.7482], ["O", 0.978, 0.8087, 0.9637], ["Be", 0.3688, 0.5313, 0.6409], ["O", 0.1804, 0.6871, 0.5511], ["O", 0.976, 0.584, 0.5643], ["O", 0.3726, 0.851, 0.7145], ["Be", 0.6359, 0.9655, 0.5473], ["Be", 0.8279, 0.9346, 0.725], ["Be", 0.7105, 0.9918, 0.6543], ["O", 0.6628, 0.3149, 0.5976], ["Si", 0.2791, 0.7826, 0.5289], ["Be", 0.0838, 0.0643, 0.8858], ["Be", 0.9471, 0.1249, 0.7516], ["O", 0.6255, 0.1235, 0.9906], ["O", 0.7165, 0.8712, 0.633], ["O", 0.8132, 0.6959, 0.9163], ["O", 0.9626, 0.4625, 0.4876], ["O", 0.1409, 0.1395, 0.9851], ["O", 0.8074, 0.2293, 0.9266], ["Be", 0.6504, 0.5904, 0.5845], ["Be", 0.9354, 0.9383, 0.9501], ["Be", 0.3678, 0.7496, 0.6765], ["Be", 0.8459, 0.368, 0.4994], ["O", 0.4681, 0.9772, 0.4899], ["Be", 0.7942, 0.5503, 0.9149], ["O", 0.8107, 0.0691, 0.8469], ["Be", 0.8711, 0.3567, 0.9372], ["O", 0.5114, 0.0881, 0.8206], ["Be", 0.5192, 0.8152, 0.902], ["Be", 0.9969, 0.4563, 0.5401], ["O", 0.5149, 0.0439, 0.7268], ["Be", 0.8573, 0.0995, 0.9269], ["Be", 0.8288, 0.4451, 0.8575], ["O", 0.4892, 0.4798, 0.4823], ["Be", 0.4225, 0.9859, 0.5368], ["O", 0.5213, 0.0413, 0.5679], ["O", 0.5851, 0.2436, 0.8831], ["O", 0.737, 0.0151, 0.701], ["O", 0.9463, 0.9714, 0.4771], ["Si", 0.4094, 0.4361, 0.8376], ["Be", 0.8395, 0.3285, 0.8006], ["O", 0.2339, 0.8154, 0.4807], ["O", 0.6155, 0.749, 0.8708], ["Be", 0.1902, 0.6685, 0.6451], ["O", 0.6344, 0.2552, 0.7026], ["O", 0.802, 0.9899, 0.9577], ["Be", 0.6211, 0.1104, 0.698], ["O", 0.476, 0.5718, 0.8408], ["O", 0.4693, 0.2828, 0.9577], ["O", 0.9587, 0.8184, 0.5412], ["Si", 0.2848, 0.8974, 0.9064], ["O", 0.7853, 0.7911, 0.4822], ["Si", 0.9198, 0.2476, 0.6656], ["O", 0.1613, 0.5149, 0.9008], ["O", 0.4349, 0.4121, 0.6233], ["Be", 0.7556, 0.7649, 0.8787], ["O", 0.6032, 0.6729, 0.6194], ["O", 0.7691, 0.9835, 0.5353], ["O", 0.0604, 0.1801, 0.5795], ["O", 0.7677, 0.5168, 0.5957], ["Si", 0.3923, 0.9986, 0.7009], ["O", 0.1539, 0.501, 0.7498], ["Be", 0.5296, 0.9991, 0.7801], ["O", 0.5686, 0.4695, 0.743], ["O", 0.8929, 0.3404, 0.5539], ["O", 0.4335, 0.6218, 0.6745], ["O", 0.4038, 0.7008, 0.5206], ["O", 0.2653, 0.7507, 0.906], ["O", 0.3424, 0.4785, 0.5482], ["O", 0.0617, 0.2, 0.6619], ["O", 0.1175, 0.6221, 0.4531], ["Be", 0.6337, 0.8001, 0.603], ["O", 0.7246, 0.4295, 0.5155], ["O", 0.126, 0.631, 0.9888], ["Be", 0.0334, 0.7047, 0.5486], ["O", 0.3157, 0.691, 0.7831], ["O", 0.7819, 0.4635, 0.9587], ["O", 0.1952, 0.9826, 0.8788], ["O", 0.1183, 0.1258, 0.4513], ["Be", 0.2374, 0.5779, 0.7805], ["O", 0.2718, 0.7856, 0.6426], ["O", 0.722, 0.3086, 0.774], ["O", 0.0729, 0.0783, 0.7337], ["O", 0.2931, 0.265, 0.5678], ["O", 0.2401, 0.5548, 0.6214], ["O", 0.8813, 0.3892, 0.6599], ["Si", 0.9025, 0.6025, 0.7842], ["O", 0.5806, 0.5907, 0.5424], ["O", 0.2857, 0.9534, 0.9559], ["Be", 0.7991, 0.685, 0.7253], ["Be", 0.1545, 0.2797, 0.5692], ["O", 0.1322, 0.4139, 0.5511], ["O", 0.014, 0.34, 0.9546], ["O", 0.777, 0.6887, 0.7775], ["O", 0.9152, 0.4632, 0.899], ["O", 0.9438, 0.2226, 0.7912], ["Be", 0.5406, 0.2117, 0.838], ["O", 0.4157, 0.9116, 0.794], ["O", 0.9833, 0.0347, 0.9201], ["Be", 0.2639, 0.3647, 0.5252], ["O", 0.6199, 0.0985, 0.641], ["Be", 0.5691, 0.3853, 0.6251], ["O", 0.6301, 0.6215, 0.9911], ["Be", 0.2838, 0.4606, 0.9176], ["Be", 0.5337, 0.7257, 0.537], ["Be", 0.0647, 0.5703, 0.719], ["O", 0.3835, 0.3903, 0.8868], ["Be", 0.5876, 0.6107, 0.7386], ["O", 0.847, 0.8348, 0.8449], ["Be", 0.7868, 0.7743, 0.6584], ["O", 0.3144, 0.9044, 0.5566], ["O", 0.6377, 0.6183, 0.4546], ["Be", 0.2146, 0.5402, 0.5703], ["O", 0.6342, 0.4638, 0.6615], ["O", 0.8316, 0.2595, 0.4699], ["Be", 0.9763, 0.7562, 0.8442], ["O", 0.628, 0.1258, 0.4516], ["O", 0.0934, 0.6614, 0.6825], ["O", 0.9229, 0.5832, 0.7323], ["O", 0.2808, 0.0922, 0.7124], ["O", 0.8649, 0.806, 0.7028], ["O", 0.4254, 0.9152, 0.8836]]}, "structure_after_r2scan": {"lattice_angstrom": [[10.88, 0.0, 0.0], [0.0, 10.88, 0.0], [0.0, 0.0, 31.223]], "sites_fractional": [["Si", 0.0107, 0.0259, 0.4339], ["Si", 0.2172, 0.2316, 0.4349], ["Si", 0.0121, 0.5132, 0.4381], ["Si", 0.2057, 0.7329, 0.4356], ["Si", 0.5114, 0.021, 0.4416], ["Si", 0.7295, 0.2149, 0.4323], ["Si", 0.5203, 0.524, 0.431], ["Si", 0.7318, 0.7313, 0.4356], ["Si", 0.1152, 0.3737, 0.3921], ["Si", 0.3695, 0.1235, 0.3958], ["Si", 0.114, 0.8775, 0.3913], ["Si", 0.3657, 0.6319, 0.3948], ["Si", 0.624, 0.3708, 0.3925], ["Si", 0.8681, 0.1183, 0.3876], ["Si", 0.6154, 0.8745, 0.3959], ["Si", 0.8731, 0.6222, 0.3935], ["Si", 0.9948, 0.2492, 0.3473], ["Si", 0.2504, 0.9979, 0.3494], ["Si", 0.9949, 0.748, 0.3482], ["Si", 0.2478, 0.4977, 0.3497], ["Si", 0.4947, 0.2472, 0.3496], ["Si", 0.7436, 0.9899, 0.3478], ["Si", 0.4956, 0.7508, 0.3496], ["Si", 0.7493, 0.4969, 0.3489], ["Si", 0.125, 0.125, 0.3049], ["Si", 0.375, 0.375, 0.3049], ["Si", 0.125, 0.625, 0.3049], ["Si", 0.375, 0.875, 0.3049], ["Si", 0.625, 0.125, 0.3049], ["Si", 0.875, 0.375, 0.3049], ["Si", 0.625, 0.625, 0.3049], ["Si", 0.875, 0.875, 0.3049], ["Si", 0.0, 0.0, 0.2613], ["Si", 0.25, 0.25, 0.2613], ["Si", 0.0, 0.5, 0.2613], ["Si", 0.25, 0.75, 0.2613], ["Si", 0.5, 0.0, 0.2613], ["Si", 0.75, 0.25, 0.2613], ["Si", 0.5, 0.5, 0.2613], ["Si", 0.75, 0.75, 0.2613], ["Si", 0.125, 0.375, 0.2178], ["Si", 0.375, 0.125, 0.2178], ["Si", 0.125, 0.875, 0.2178], ["Si", 0.375, 0.625, 0.2178], ["Si", 0.625, 0.375, 0.2178], ["Si", 0.875, 0.125, 0.2178], ["Si", 0.625, 0.875, 0.2178], ["Si", 0.875, 0.625, 0.2178], ["Si", 0.0, 0.25, 0.1742], ["Si", 0.25, 0.0, 0.1742], ["Si", 0.0, 0.75, 0.1742], ["Si", 0.25, 0.5, 0.1742], ["Si", 0.5, 0.25, 0.1742], ["Si", 0.75, 0.0, 0.1742], ["Si", 0.5, 0.75, 0.1742], ["Si", 0.75, 0.5, 0.1742], ["Si", 0.125, 0.125, 0.1307], ["Si", 0.375, 0.375, 0.1307], ["Si", 0.125, 0.625, 0.1307], ["Si", 0.375, 0.875, 0.1307], ["Si", 0.625, 0.125, 0.1307], ["Si", 0.875, 0.375, 0.1307], ["Si", 0.625, 0.625, 0.1307], ["Si", 0.875, 0.875, 0.1307], ["Si", 0.999, 0.0035, 0.086], ["Si", 0.2559, 0.2463, 0.0871], ["Si", 0.0011, 0.4964, 0.0873], ["Si", 0.2542, 0.7537, 0.0867], ["Si", 0.5013, 0.9948, 0.0862], ["Si", 0.754, 0.2523, 0.0868], ["Si", 0.4977, 0.5021, 0.0861], ["Si", 0.7543, 0.7478, 0.087], ["Si", 0.1391, 0.3815, 0.0453], ["Si", 0.3773, 0.1194, 0.0418], ["Si", 0.1306, 0.8822, 0.0433], ["Si", 0.3844, 0.6394, 0.0411], ["Si", 0.6236, 0.3725, 0.0441], ["Si", 0.8883, 0.1415, 0.0407], ["Si", 0.633, 0.8724, 0.0426], ["Si", 0.8778, 0.6205, 0.043], ["Si", 0.0479, 0.2488, 0.9966], ["Si", 0.234, 0.0206, 0.9959], ["Si", 0.0305, 0.7282, 0.0051], ["Si", 0.2402, 0.5286, 0.0026], ["Si", 0.5245, 0.2241, 0.0012], ["Si", 0.7373, 0.027, 0.0053], ["Si", 0.5365, 0.7328, 0.9947], ["Si", 0.7301, 0.5129, 0.0015], ["O", 0.0386, 0.1502, 0.8513], ["Be", 0.502, 0.0323, 0.6119], ["O", 0.8734, 0.9692, 0.7648], ["O", 0.0058, 0.6654, 0.7995], ["Be", 0.0972, 0.1066, 0.6139], ["Be", 0.886, 0.5795, 0.5967], ["O", 0.1609, 0.9966, 0.6337], ["Be", 0.8961, 0.1623, 0.837], ["Be", 0.0709, 0.193, 0.8069], ["Be", 0.3628, 0.3599, 0.5765], ["Be", 0.4373, 0.6447, 0.8049], ["Be", 0.7611, 0.4311, 0.6369], ["Be", 0.5919, 0.3723, 0.6984], ["O", 0.6439, 0.646, 0.7024], ["O", 0.3064, 0.4647, 0.9627], ["O", 0.6631, 0.8897, 0.789], ["O", 0.7068, 0.5058, 0.8701], ["O", 0.2673, 0.3067, 0.475], ["O", 0.2896, 0.4327, 0.808], ["Be", 0.9253, 0.2132, 0.5726], ["O", 0.4064, 0.9712, 0.6432], ["Be", 0.0448, 0.4303, 0.9132], ["Be", 0.2631, 0.9029, 0.6164], ["O", 0.0337, 0.7075, 0.8822], ["O", 0.5033, 0.3195, 0.8126], ["Be", 0.2118, 0.3552, 0.7741], ["O", 0.5483, 0.6687, 0.7774], ["Be", 0.1588, 0.6482, 0.8956], ["O", 0.8474, 0.1635, 0.6174], ["O", 0.8701, 0.19, 0.7077], ["Be", 0.6261, 0.5149, 0.499], ["Be", 0.7244, 0.234, 0.8833], ["Be", 0.6598, 0.7461, 0.7876], ["Be", 0.9653, 0.6444, 0.6811], ["O", 0.6011, 0.8228, 0.5563], ["O", 0.5075, 0.7859, 0.9479], ["Be", 0.4867, 0.2799, 0.9105], ["Be", 0.5994, 0.5907, 0.8633], ["Be", 0.573, 0.604, 0.661], ["Be", 0.7453, 0.2375, 0.725], ["Be", 0.703, 0.1778, 0.6112], ["Si", 0.7972, 0.9376, 0.8093], ["O", 0.8075, 0.2845, 0.8454], ["Si", 0.8621, 0.8901, 0.5091], ["O", 0.1868, 0.2182, 0.7779], ["O", 0.8928, 0.6549, 0.6386], ["Be", 0.4313, 0.5489, 0.5193], ["Be", 0.1341, 0.061, 0.68], ["O", 0.8728, 0.4597, 0.8023], ["Be", 0.4303, 0.9549, 0.8336], ["Be", 0.7536, 0.3832, 0.5583], ["Be", 0.9455, 0.7206, 0.919], ["Be", 0.3581, 0.7926, 0.76], ["Be", 0.5922, 0.352, 0.7744], ["Be", 0.1872, 0.1156, 0.7432], ["O", 0.9787, 0.7962, 0.96], ["Be", 0.3615, 0.5128, 0.6346], ["O", 0.1736, 0.6777, 0.5479], ["O", 0.9705, 0.5734, 0.5598], ["O", 0.3644, 0.8286, 0.71], ["Be", 0.6303, 0.9596, 0.5434], ["Be", 0.8218, 0.9186, 0.7214], ["Be", 0.7193, 0.9776, 0.6487], ["O", 0.6595, 0.2993, 0.5931], ["Si", 0.2728, 0.7753, 0.5277], ["Be", 0.0772, 0.0471, 0.8827], ["Be", 0.9439, 0.1094, 0.7457], ["O", 0.6284, 0.1189, 0.9898], ["O", 0.7484, 0.8623, 0.625], ["O", 0.8141, 0.6824, 0.9121], ["O", 0.9562, 0.4569, 0.4831], ["O", 0.1403, 0.1355, 0.9818], ["O", 0.8077, 0.2195, 0.9231], ["Be", 0.6492, 0.5816, 0.5827], ["Be", 0.9342, 0.927, 0.9496], ["Be", 0.357, 0.733, 0.6702], ["Be", 0.8406, 0.3635, 0.4945], ["O", 0.4598, 0.9708, 0.4875], ["Be", 0.7943, 0.5372, 0.9116], ["O", 0.8014, 0.0528, 0.8403], ["Be", 0.8691, 0.3469, 0.9356], ["O", 0.5075, 0.0671, 0.8159], ["Be", 0.5151, 0.8044, 0.9006], ["Be", 0.9924, 0.4468, 0.5345], ["O", 0.511, 0.0204, 0.722], ["Be", 0.8592, 0.0918, 0.9293], ["Be", 0.8274, 0.4307, 0.8531], ["O", 0.4873, 0.4788, 0.4798], ["Be", 0.4137, 0.9825, 0.5339], ["O", 0.5146, 0.0343, 0.5641], ["O", 0.5836, 0.2202, 0.8809], ["O", 0.734, 0.9987, 0.6962], ["O", 0.9469, 0.9692, 0.4763], ["Si", 0.4101, 0.4134, 0.838], ["Be", 0.8356, 0.3126, 0.7954], ["O", 0.2313, 0.8122, 0.4798], ["O", 0.6108, 0.7344, 0.8688], ["Be", 0.1853, 0.6489, 0.6394], ["O", 0.628, 0.2349, 0.6974], ["O", 0.8048, 0.9836, 0.9595], ["Be", 0.6166, 0.0893, 0.6931], ["O", 0.4686, 0.552, 0.8424], ["O", 0.4727, 0.273, 0.9567], ["O", 0.9526, 0.8123, 0.5398], ["Si", 0.2801, 0.8867, 0.9045], ["O", 0.7834, 0.7891, 0.4801], ["Si", 0.9171, 0.2318, 0.6599], ["O", 0.1618, 0.4995, 0.8985], ["O", 0.4305, 0.395, 0.6175], ["Be", 0.7517, 0.7504, 0.8759], ["O", 0.6117, 0.6677, 0.6182], ["O", 0.7647, 0.9813, 0.5326], ["O", 0.0574, 0.1685, 0.5728], ["O", 0.7636, 0.5024, 0.5927], ["Si", 0.3885, 0.9753, 0.6957], ["O", 0.1691, 0.4678, 0.7473], ["Be", 0.5256, 0.9762, 0.7755], ["O", 0.5509, 0.4418, 0.7391], ["O", 0.8896, 0.3311, 0.5499], ["O", 0.423, 0.6059, 0.6667], ["O", 0.3999, 0.6966, 0.5209], ["O", 0.2603, 0.7399, 0.9047], ["O", 0.3382, 0.4694, 0.5435], ["O", 0.0588, 0.185, 0.6558], ["O", 0.1148, 0.6197, 0.4517], ["Be", 0.65, 0.7913, 0.6002], ["O", 0.7204, 0.4242, 0.5122], ["O", 0.1262, 0.6231, 0.9861], ["Be", 0.0264, 0.6966, 0.5454], ["O", 0.3156, 0.6668, 0.7804], ["O", 0.7815, 0.4557, 0.9559], ["O", 0.1907, 0.9685, 0.8751], ["O", 0.1156, 0.1255, 0.4491], ["Be", 0.2459, 0.5477, 0.7786], ["O", 0.2618, 0.7697, 0.6362], ["O", 0.7182, 0.2924, 0.7681], ["O", 0.0679, 0.0609, 0.7267], ["O", 0.2885, 0.2538, 0.5609], ["O", 0.2339, 0.5359, 0.6151], ["O", 0.8776, 0.3733, 0.6547], ["Si", 0.9028, 0.5855, 0.7763], ["O", 0.5776, 0.5856, 0.5411], ["O", 0.2821, 0.9501, 0.9526], ["Be", 0.7616, 0.6942, 0.72], ["Be", 0.1501, 0.2683, 0.5615], ["O", 0.1278, 0.4038, 0.5447], ["O", 0.0117, 0.3311, 0.9525], ["O", 0.7772, 0.6711, 0.7698], ["O", 0.9141, 0.4479, 0.8947], ["O", 0.9405, 0.2064, 0.7856], ["Be", 0.5396, 0.1883, 0.8358], ["O", 0.4124, 0.8878, 0.7897], ["O", 0.9788, 0.021, 0.9174], ["Be", 0.2618, 0.358, 0.519], ["O", 0.6217, 0.0779, 0.6354], ["Be", 0.5644, 0.3676, 0.6205], ["O", 0.6306, 0.6167, 0.9865], ["Be", 0.2828, 0.4438, 0.917], ["Be", 0.5306, 0.7204, 0.5367], ["Be", 0.0858, 0.5367, 0.7168], ["O", 0.3805, 0.3651, 0.886], ["Be", 0.5732, 0.5823, 0.739], ["O", 0.8414, 0.8149, 0.8395], ["Be", 0.8269, 0.7733, 0.6503], ["O", 0.3049, 0.8969, 0.5575], ["O", 0.6362, 0.6167, 0.4525], ["Be", 0.2087, 0.5275, 0.5648], ["O", 0.6271, 0.4465, 0.6575], ["O", 0.8262, 0.2497, 0.4684], ["Be", 0.973, 0.7352, 0.8398], ["O", 0.6205, 0.1231, 0.4505], ["O", 0.1054, 0.6259, 0.6799], ["O", 0.9417, 0.5594, 0.7259], ["O", 0.2771, 0.0695, 0.707], ["O", 0.8505, 0.7898, 0.6999], ["O", 0.4201, 0.9002, 0.88]]}, "definitions": "The barrier for holes is the channel's valence edge less the insulator's, and that for electrons is the insulator's conduction edge less the channel's. By our own rule, the glass's valence edge passes over one filled level for every 20 anions, which in oxides usually puts it 0.2 to 0.7 eV under the highest, and with nitrogen can put it further. Its conduction edge passes over up to as many empty levels that are spread over fewer than ten atoms.", "run_times": ["r²SCAN and HSE06 on the channel's crystal in our DFT code (8 atoms): 26 s on 16 vCPUs (Intel Xeon).", "melt, quench and vibrations of the glass with PET-MAD, 6 runs (145 atoms): 2,583 to 5,007 s each on 4 vCPUs (AMD EPYC).", "r²SCAN relaxation of the glass in our DFT code, 6 runs (145 atoms): 66 to 202 s each on 16 vCPUs (AMD EPYC).", "levels of the glass in our DFT code, once with HSE06 and twice with dielectric-dependent PBE0, 6 runs (145 atoms): 202 to 421 s each on 16 vCPUs (AMD EPYC, Intel Xeon).", "melt and quench of the insulator on the channel with PET-MAD, 10 runs (264 atoms): 854 to 2,635 s each on 16 vCPUs (AMD EPYC, Intel Xeon).", "r²SCAN relaxation of the stack in our DFT code, 10 runs (264 atoms): 91 to 209 s each on 16 vCPUs (AMD EPYC, Intel Xeon)."]}